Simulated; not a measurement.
{"material": "amorphous As₂₃Ga₂₃Ge₂₁Se₃₃", "nominal_atomic_percent": {"As": 23.0, "Ga": 23.0, "Ge": 21.0, "Se": 33.0}, "how_its_cells_were_made": "A learned potential (a NEP) cooled 6 melts of about 100 atoms (starting temperature 1200 K) at 0.7 K/ps, under 0.3 GPa, and another, PET-MAD, annealed them. VASP, in r²SCAN+rVV10 without spin, then relaxed each glass's atoms and volume at 0 K. The melts were cooled under a load, which was chosen to bring six trial glasses near their measured densities. So fast a quench leaves more disorder than a real glass has, and the composition may really crystallise or unmix.", "cell": "Number 6 of 6. One cell's values scatter about the glass's.", "atoms_in_the_cell": {"As": 23, "Ga": 23, "Ge": 21, "Se": 33}, "structure": {"method": "A learned potential's quench, last relaxed in r²SCAN+rVV10 by our DFT code.", "cubic_cell_side_angstrom": 13.61, "positions_angstrom": {"As": [[6.95, 13.34, 10.76], [4.65, 9.65, 8.27], [4.85, 5.87, 7.47], [12.75, 9.93, 6.96], [11.63, 13.09, 13.13], [7.84, 7.82, 6.48], [0.42, 13.47, 13.57], [12.64, 3.79, 9.98], [8.61, 12.28, 0.29], [2.47, 4.49, 10.31], [8.75, 6.76, 11.99], [8.79, 9.89, 5.5], [7.62, 7.39, 9.69], [6.27, 9.48, 10.16], [8.23, 11.3, 2.5], [6.78, 0.2, 13.2], [11.2, 0.71, 11.08], [10.15, 0.37, 1.26], [1.06, 2.47, 10.31], [12.42, 8.49, 4.47], [3.79, 2.36, 13.34], [4.55, 5.99, 5.07], [9.88, 2.69, 11.56]], "Ga": [[3.37, 4.75, 0.05], [8.43, 0.09, 6.97], [5.8, 8.89, 12.5], [13.31, 8.92, 2.29], [7.09, 5.1, 12.77], [0.78, 12.82, 2.32], [5.7, 1.54, 7.31], [3.24, 4.1, 8.01], [6.24, 0.26, 4.51], [8.56, 5.33, 2.4], [9.33, 12.74, 10.55], [11.75, 9.27, 12.29], [3.39, 3.82, 4.55], [13.4, 2.07, 6.48], [0.07, 11.94, 5.95], [9.55, 8.83, 9.19], [7.87, 1.95, 10.31], [1.37, 2.1, 12.76], [0.41, 5.17, 1.92], [10.35, 10.26, 7.38], [6.43, 7.54, 4.51], [5.83, 10.84, 2.47], [10.03, 2.67, 4.97]], "Ge": [[2.79, 11.27, 8.9], [1.69, 5.99, 12.33], [11.28, 6.87, 11.73], [1.45, 11.41, 12.51], [1.23, 7.6, 9.39], [3.21, 7.66, 7.94], [13.01, 5.1, 11.95], [12.17, 6.19, 5.72], [8.23, 8.86, 13.15], [8.69, 1.79, 13.48], [13.29, 5.79, 8.45], [0.6, 9.95, 8.94], [3.12, 7.86, 4.02], [9.37, 9.26, 1.72], [2.72, 13.24, 7.26], [4.3, 3.02, 11.03], [2.5, 9.5, 0.38], [10.07, 8.4, 3.93], [9.65, 6.52, 5.44], [12.12, 5.22, 3.42], [13.29, 1.45, 4.15]], "Se": [[13.15, 10.86, 11.01], [7.93, 2.34, 7.87], [8.42, 4.5, 4.69], [11.07, 6.75, 9.32], [2.35, 11.89, 5.31], [4.8, 10.64, 0.22], [7.39, 3.59, 1.03], [5.07, 13.15, 2.67], [1.56, 3.87, 6.25], [11.52, 2.77, 3.05], [10.68, 5.93, 1.56], [2.76, 4.98, 2.42], [1.85, 8.16, 6.05], [3.91, 1.73, 8.85], [12.42, 12.78, 3.89], [6.15, 12.79, 6.77], [0.3, 7.23, 0.68], [0.24, 0.08, 7.76], [1.63, 10.53, 2.53], [13.22, 3.52, 0.2], [5.06, 9.58, 4.43], [7.09, 7.2, 2.23], [1.71, 1.4, 2.96], [2.42, 8.06, 11.45], [5.12, 6.42, 12.93], [8.81, 0.52, 4.63], [11.64, 10.18, 0.96], [9.61, 10.16, 11.36], [5.47, 2.54, 5.07], [10.16, 12.64, 8.16], [6.5, 3.98, 10.67], [3.01, 12.42, 11.02], [11.24, 2.99, 7.0]]}}, "density": {"method": "The volume that VASP's r²SCAN+rVV10 gave after the learned potential's quench.", "known_error": "It was about 4% under the measured density in 32 chalcogenide glasses and films.", "g_per_cm3": 4.91}, "thermal_conductivity": {"method": "Calculated by the harmonic theory of Allen and Feldman, in r²SCAN+rVV10 without spin, by our plane-wave PAW DFT code. That relaxed the cell's atoms again at its volume, to 0.003 eV/Å, and found its force constants by perturbation theory, at 420 eV and Γ. They were interpolated to 4×4×4 wavevectors. The long-ranged forces of the Born charges are left out in this cell, and the levels there are smeared by 0.05 eV. A mode's diffusivity sums its couplings to the others by the heat flux, and we gave that sum's delta function a Gaussian's standard deviation of 0.51 meV, which is four spacings of the lower half of the modes. The modes have Bose–Einstein statistics, and the structure is frozen at every temperature. Anharmonicity, the long free paths of sound waves, any electrons' heat and a film's interfaces are left out.", "known_error": "It usually reads low, and it failed its check on changes. For about 35 chalcogenide glasses and films at room temperature, it gave a median of about 0.75 of the measured value, and 0.6 to 1.15 for eight in ten. Most bulk selenides read about 0.7, as did Ge₂Sb₂Te₅, the best-measured film, while one laboratory's films and two Te-rich glasses mostly read high. It followed the changes among bulk Ge–Ga–Se glasses, but among like tellurides it did worse than assuming none. Other temperatures are unchecked, and many such glasses soften or crystallise below 600 K.", "at_300_k_w_per_m_k": 0.222, "along_x_y_and_z_at_300_k_w_per_m_k": [0.222, 0.211, 0.233], "by_temperature_w_per_m_k": {"100 K": 0.191, "150 K": 0.208, "200 K": 0.216, "250 K": 0.22, "300 K": 0.222, "400 K": 0.224, "500 K": 0.225, "600 K": 0.226}, "notes_on_the_results": {"cautions": ["Its response to a field was very uneven, or off by over 10% by the program's estimate, so it was run again without the field."]}}, "run_times": ["r²SCAN+rVV10 relaxation, perturbation theory with a field and Allen–Feldman sums in our DFT code (100 atoms): 2,991 s on 16 vCPUs (AMD EPYC).", "r²SCAN+rVV10 relaxation, perturbation theory and Allen–Feldman sums in our DFT code (100 atoms): 3,702 s on 16 vCPUs (AMD EPYC)."]}